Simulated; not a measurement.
{"material": "amorphous Hf₀.₉Sc₀.₁O₁.₉₅ on InSb", "family": "amorphous insulators on silicon, germanium and other cubic channels", "design": {"channel": "InSb", "host": "Hf", "guest": "Sc", "share": 0.1, "nitrogen": 0}, "what": "one cell of amorphous Hf₀.₉Sc₀.₁O₁.₉₅", "formula": "Hf32Sc4O70", "method": "Quenched from the melt with the learned potential PET-MAD, which also gave the vibrations, and relaxed with its cell in r²SCAN (our DFT code). The gap with vibrations is from one snapshot, so its difference from the gap at rest is noisy. A gap is at Γ. It passes over one filled level for every 20 anions, and up to as many empty ones that are spread over fewer than ten atoms. The optical permittivity is from r²SCAN in VASP.", "check_against_measurements": {"summary": "This method failed its check, against internal photoemission from one group on 12 channels and photoemission from seven groups on silicon. Between channels, a change in the insulator's conduction edge over the channel's valence edge was 0.68 eV off (root mean square), where 0.5 was allowed and predicting no change gives 0.70. A change of insulator was 0.69 eV off for electrons, against 0.64, and 0.87 for holes, against 0.92. Without silica, both were about twice as far off as predicting no change. Against internal photoemission, the conduction edges of insulators other than silica lay 0.5 eV too low on silicon, on average, and 0.5 eV too high on germanium. Barriers for holes were 0.7 eV too high on average, and Al₂O₃'s and HfO₂'s on silicon 0.9 to 2.3 eV too high. Nine of the alloy channels weren't compared, SiGe among them. The channel's gap, which the barrier for electrons subtracts, is unchecked, as are the density, the permittivity and the bonds.", "properties": {}}, "caveats": ["By our own rule, a cell is partly crystallised if its cations' strongest Bragg peak is over half a perfect crystal's. Glassy ones have 0.15 to 0.4 of it, and some lie between.", "The hybrid's gaps of these glasses can miss those of real films by about 2 eV either way. Silica's is 9.9 eV against a measured 8.9 (Afanas'ev and Stesmans, 2000)."], "quench_ps": 13.8, "partly_crystallised": false, "density_g_cm3": 8.564, "optical_permittivity_zz": 4.155, "gap_ev": {"r2scan": 4.623, "hse06": 5.725, "dielectric_dependent_pbe0": 6.394, "dielectric_dependent_pbe0_with_vibrations": 5.83}, "cations": {"Hf": {"anions_around": 6.312, "median_bond_angstrom": 2.105}, "Sc": {"anions_around": 6.5, "median_bond_angstrom": 2.13}}, "largest_force_left_ev_angstrom": 0.056, "structure_from_learned_potential": {"lattice_angstrom": [[11.138, 0.0, 0.0], [0.0, 11.138, 0.0], [0.0, 0.0, 11.138]], "sites_fractional": [["O", 0.3353, 0.812, 0.163], ["O", 0.3044, 0.3875, 0.412], ["O", 0.1097, 0.2868, 0.9211], ["O", 0.5029, 0.5768, 0.0027], ["O", 0.3714, 0.7293, 0.4953], ["O", 0.5653, 0.6498, 0.334], ["Hf", 0.2752, 0.427, 0.5942], ["Hf", 0.9639, 0.941, 0.4068], ["Hf", 0.706, 0.705, 0.4233], ["Hf", 0.1837, 0.3948, 0.0554], ["Hf", 0.4451, 0.4771, 0.8605], ["Hf", 0.4307, 0.7827, 0.3247], ["Hf", 0.5314, 0.1818, 0.8297], ["O", 0.1786, 0.1559, 0.3643], ["O", 0.1838, 0.5759, 0.1247], ["O", 0.3042, 0.9589, 0.6287], ["Hf", 0.7922, 0.9768, 0.8521], ["O", 0.3694, 0.1093, 0.8734], ["O", 0.5269, 0.0208, 0.7318], ["Hf", 0.6747, 0.2867, 0.2448], ["O", 0.0167, 0.4132, 0.438], ["O", 0.8924, 0.3168, 0.8416], ["Sc", 0.6858, 0.5093, 0.0465], ["Hf", 0.2291, 0.1104, 0.5339], ["O", 0.187, 0.2668, 0.6083], ["O", 0.2992, 0.7316, 0.8995], ["O", 0.1285, 0.4618, 0.7182], ["O", 0.8313, 0.5803, 0.4189], ["O", 0.7661, 0.577, 0.8932], ["Sc", 0.8554, 0.736, 0.9544], ["Sc", 0.3414, 0.6569, 0.057], ["Hf", 0.0109, 0.6119, 0.4889], ["O", 0.5807, 0.8748, 0.2236], ["Hf", 0.956, 0.9757, 0.1074], ["O", 0.0294, 0.6386, 0.9266], ["O", 0.465, 0.8058, 0.7089], ["O", 0.9569, 0.8945, 0.8743], ["O", 0.5322, 0.3373, 0.9206], ["Hf", 0.2013, 0.5124, 0.3113], ["O", 0.4969, 0.2893, 0.3022], ["O", 0.044, 0.7827, 0.4612], ["O", 0.6506, 0.0646, 0.4942], ["O", 0.3714, 0.0776, 0.2125], ["Hf", 0.2439, 0.9594, 0.2102], ["O", 0.5692, 0.5375, 0.7395], ["O", 0.8167, 0.6171, 0.108], ["O", 0.843, 0.9735, 0.2507], ["Hf", 0.0686, 0.9412, 0.7436], ["O", 0.2681, 0.2339, 0.0748], ["O", 0.0881, 0.9821, 0.5524], ["Hf", 0.6052, 0.9733, 0.0712], ["O", 0.4785, 0.9026, 0.9763], ["O", 0.8415, 0.3203, 0.3117], ["Hf", 0.4733, 0.4781, 0.3173], ["O", 0.4223, 0.3436, 0.7023], ["O", 0.7471, 0.3271, 0.0766], ["O", 0.0683, 0.95, 0.2675], ["O", 0.3355, 0.5684, 0.7078], ["O", 0.7994, 0.8565, 0.4303], ["O", 0.402, 0.1264, 0.5013], ["Hf", 0.1674, 0.6284, 0.8144], ["O", 0.0925, 0.1228, 0.7697], ["O", 0.6815, 0.3063, 0.4675], ["O", 0.1434, 0.35, 0.24], ["O", 0.8573, 0.0302, 0.6913], ["O", 0.486, 0.491, 0.5077], ["Hf", 0.6814, 0.9786, 0.3377], ["Hf", 0.3226, 0.246, 0.2578], ["Hf", 0.3807, 0.9069, 0.8302], ["Hf", 0.8383, 0.4053, 0.4785], ["O", 0.7437, 0.4647, 0.6243], ["O", 0.6233, 0.4591, 0.2177], ["Hf", 0.036, 0.3014, 0.7413], ["Sc", 0.2151, 0.8172, 0.5303], ["O", 0.9063, 0.285, 0.6045], ["Hf", 0.998, 0.6138, 0.1238], ["O", 0.9989, 0.4287, 0.0719], ["Hf", 0.9063, 0.2761, 0.012], ["O", 0.6527, 0.2258, 0.6957], ["O", 0.5572, 0.8668, 0.442], ["O", 0.3507, 0.618, 0.2885], ["Hf", 0.5871, 0.3794, 0.6147], ["O", 0.9222, 0.6212, 0.6444], ["O", 0.3455, 0.4226, 0.1858], ["Hf", 0.4728, 0.6565, 0.6217], ["O", 0.2056, 0.9486, 0.8562], ["O", 0.9089, 0.1153, 0.4375], ["O", 0.8902, 0.0914, 0.9719], ["O", 0.9778, 0.1779, 0.164], ["O", 0.042, 0.6053, 0.2996], ["O", 0.2737, 0.4948, 0.9279], ["O", 0.975, 0.7943, 0.0981], ["Hf", 0.7851, 0.1496, 0.5826], ["O", 0.7631, 0.7982, 0.7997], ["O", 0.6532, 0.6915, 0.5867], ["O", 0.7583, 0.8934, 0.0227], ["Hf", 0.7606, 0.6231, 0.7239], ["Hf", 0.4829, 0.9823, 0.5673], ["Hf", 0.2009, 0.1239, 0.9344], ["O", 0.1399, 0.7701, 0.6987], ["O", 0.6465, 0.107, 0.206], ["O", 0.2918, 0.9041, 0.3807], ["O", 0.6494, 0.0865, 0.9267], ["O", 0.1391, 0.0168, 0.0658], ["O", 0.1885, 0.5726, 0.4968], ["Hf", 0.0125, 0.2473, 0.3215]]}, "structure_after_r2scan": {"lattice_angstrom": [[10.936, -0.027, 0.122], [-0.027, 11.328, -0.106], [0.122, -0.106, 10.977]], "sites_fractional": [["O", 0.3312, 0.81, 0.1687], ["O", 0.3045, 0.3848, 0.4062], ["O", 0.1033, 0.2801, 0.9195], ["O", 0.4948, 0.5789, 0.0051], ["O", 0.3683, 0.7335, 0.4996], ["O", 0.5634, 0.6498, 0.3368], ["Hf", 0.2802, 0.4253, 0.5908], ["Hf", 0.9713, 0.9356, 0.4032], ["Hf", 0.7135, 0.7011, 0.4149], ["Hf", 0.1752, 0.3924, 0.05], ["Hf", 0.4387, 0.4852, 0.8571], ["Hf", 0.4301, 0.7834, 0.3294], ["Hf", 0.5414, 0.2004, 0.8249], ["O", 0.2052, 0.1421, 0.3491], ["O", 0.1728, 0.5657, 0.1267], ["O", 0.3258, 0.9545, 0.6386], ["Hf", 0.7627, 0.9766, 0.8611], ["O", 0.3739, 0.1406, 0.8312], ["O", 0.635, 0.0316, 0.721], ["Hf", 0.6725, 0.2865, 0.2487], ["O", 0.0232, 0.408, 0.4275], ["O", 0.885, 0.2943, 0.8365], ["Sc", 0.6728, 0.4951, 0.0409], ["Hf", 0.254, 0.1006, 0.5293], ["O", 0.1982, 0.2577, 0.598], ["O", 0.2803, 0.7157, 0.9137], ["O", 0.1265, 0.4496, 0.7165], ["O", 0.8369, 0.5765, 0.431], ["O", 0.7562, 0.5824, 0.8976], ["Sc", 0.8164, 0.7462, 0.9779], ["Sc", 0.3328, 0.6438, 0.0778], ["Hf", 0.0146, 0.6177, 0.4929], ["O", 0.5654, 0.8821, 0.2245], ["Hf", 0.9678, 0.9753, 0.0945], ["O", 0.0231, 0.6291, 0.934], ["O", 0.4847, 0.8183, 0.7133], ["O", 0.945, 0.9019, 0.9002], ["O", 0.5479, 0.3558, 0.9133], ["Hf", 0.1916, 0.5027, 0.311], ["O", 0.4908, 0.2872, 0.2945], ["O", 0.049, 0.784, 0.4714], ["O", 0.6753, 0.0705, 0.4815], ["O", 0.3936, 0.0775, 0.1769], ["Hf", 0.253, 0.9651, 0.2105], ["O", 0.5695, 0.5503, 0.7383], ["O", 0.7989, 0.6124, 0.1181], ["O", 0.8525, 0.9767, 0.2448], ["Hf", 0.0483, 0.9458, 0.7502], ["O", 0.2819, 0.2419, 0.0557], ["O", 0.1047, 0.9798, 0.5572], ["Hf", 0.5493, 0.9946, 0.0785], ["O", 0.4305, 0.9265, 0.963], ["O", 0.8417, 0.2917, 0.3247], ["Hf", 0.4695, 0.4782, 0.3203], ["O", 0.4232, 0.3585, 0.7023], ["O", 0.7459, 0.3226, 0.0793], ["O", 0.0775, 0.9364, 0.2602], ["O", 0.3327, 0.5798, 0.7115], ["O", 0.8064, 0.8501, 0.4186], ["O", 0.432, 0.1178, 0.5266], ["Hf", 0.1477, 0.6179, 0.8074], ["O", 0.0913, 0.1212, 0.7674], ["O", 0.6592, 0.3642, 0.4416], ["O", 0.1463, 0.3382, 0.2339], ["O", 0.8759, 0.0168, 0.7013], ["O", 0.466, 0.5022, 0.5148], ["Hf", 0.6878, 0.977, 0.3253], ["Hf", 0.3262, 0.2473, 0.2372], ["Hf", 0.3397, 0.8596, 0.829], ["Hf", 0.8429, 0.4005, 0.4774], ["O", 0.7595, 0.4639, 0.6342], ["O", 0.6174, 0.4561, 0.2131], ["Hf", 0.0356, 0.2905, 0.7345], ["Sc", 0.2189, 0.8288, 0.5398], ["O", 0.9044, 0.2747, 0.597], ["Hf", 0.9835, 0.6115, 0.1224], ["O", 0.9883, 0.4241, 0.0742], ["Hf", 0.9046, 0.2653, 0.0116], ["O", 0.6521, 0.2464, 0.6778], ["O", 0.565, 0.8675, 0.45], ["O", 0.3451, 0.6177, 0.2878], ["Hf", 0.5904, 0.4004, 0.6119], ["O", 0.9478, 0.6253, 0.6664], ["O", 0.3451, 0.4274, 0.1807], ["Hf", 0.4752, 0.6644, 0.6217], ["O", 0.1949, 0.9586, 0.8563], ["O", 0.9358, 0.1048, 0.4428], ["O", 0.8666, 0.0876, 0.9813], ["O", 0.9861, 0.172, 0.1602], ["O", 0.038, 0.6078, 0.3019], ["O", 0.2634, 0.4884, 0.9207], ["O", 0.9531, 0.7906, 0.1034], ["Hf", 0.7873, 0.1335, 0.6046], ["O", 0.767, 0.7963, 0.7988], ["O", 0.6618, 0.6852, 0.582], ["O", 0.7029, 0.8916, 0.0141], ["Hf", 0.77, 0.6279, 0.7286], ["Hf", 0.5148, 0.9756, 0.5908], ["Hf", 0.2144, 0.1294, 0.9207], ["O", 0.1532, 0.7799, 0.7136], ["O", 0.6453, 0.1091, 0.211], ["O", 0.3029, 0.9188, 0.3855], ["O", 0.6218, 0.1006, 0.9454], ["O", 0.1525, 0.0256, 0.0658], ["O", 0.1873, 0.5657, 0.4999], ["Hf", 0.0179, 0.2318, 0.3245]]}, "run_times": ["r²SCAN and HSE06 on the channel's crystal in our DFT code (8 atoms): 59 s on 16 vCPUs (AMD EPYC).", "melt, quench and vibrations of the glass with PET-MAD, 6 runs (106 atoms): 2,211 to 2,326 s each on 4 vCPUs (AMD EPYC).", "r²SCAN relaxation of the glass in our DFT code, 6 runs (106 atoms): 157 to 809 s each on 16 vCPUs (AMD EPYC, Intel Xeon).", "levels of the glass in our DFT code, once with HSE06 and twice with dielectric-dependent PBE0, 6 runs (106 atoms): 526 to 819 s each on 16 vCPUs (AMD EPYC, Intel Xeon).", "melt and quench of the insulator on the channel with PET-MAD, 10 runs (277 atoms): 789 to 1,779 s each on 16 vCPUs (AMD EPYC, Intel Xeon).", "r²SCAN relaxation of the stack in our DFT code, 10 runs (277 atoms): 700 to 1,486 s each on 16 vCPUs (AMD EPYC, Intel Xeon)."]}